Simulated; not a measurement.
{"formula": "BaMg2GaSi", "space_group": "I4mm", "property": "plasma frequency and Fermi velocity", "method": {"name": "r²SCAN", "program": "The DFT code and BoltzTraP2 26.3.1", "known_error": "In our tests on 28 metals, its plasma frequencies missed the measured ones by 13% in the median and were mostly too high, most of all in the magnets Fe and FeSn, at 1.7 and 2.6 times the measured."}, "notes": ["BoltzTraP2 interpolated the bands from 153 irreducible k-points. The sums over the Fermi surface are at 300 K, without spin–orbit coupling. The plasma frequency is Drude's, unscreened. All electrons are taken to have one mean free path λ, which isn't calculated. Correlations that make electrons heavier are left out."], "structure": {"cell": {"a": 4.644, "c": 11.496}, "sites": [["Ba", "2a", 0, 0, 0], ["Mg", "4b", 0, 0.5, 0.2453], ["Ga", "2a", 0, 0, 0.3877], ["Si", "2a", 0, 0, 0.6071]], "relaxed_in": "r²SCAN", "starting_structure": "a calculated one from the Open Quantum Materials Database"}, "values": {"plasma_frequency_eV": 3.68, "rms_fermi_velocity_1e5_m_per_s": 6.5, "resistivity_times_mean_free_path_1e-16_ohm_m2": 24.3, "lowest_plasma_frequency_eV": 2.83, "highest_plasma_frequency_eV": 4.04, "resistivity_times_mean_free_path_along_best_axis_1e-16_ohm_m2": 21.2, "resistivity_times_mean_free_path_along_worst_axis_1e-16_ohm_m2": 34.4}, "ground_state": {"method": "r²SCAN", "program": "dft", "energy_above_hull_meV_per_atom": 0, "magnetic_order": "none"}, "notes_on_the_results": {"notes": ["The plasma frequency is 4.04 eV in the ab plane and 2.83 along c, with a root mean square of 3.68. On their own k-mesh, these sums have 0.30 states per eV and atom at the Fermi level.", "The resistivity times λ is 21.2 × 10⁻¹⁶ Ω m² in the ab plane and 34.4 along c, with a harmonic mean of 24.3."]}, "run_times": {"this_property": ["r²SCAN single point with band energies, 3 runs (5 atoms, 400 k-points): from 13 s (bands at 65 k-points) to 33 s (bands at 320 k-points) on 4 vCPUs (AMD EPYC), summing to 69 s.", "BoltzTraP2, band interpolation and Boltzmann transport, 2 runs (5 atoms, 3 bands): 5 s (65 irreducible k-points) and 5 s (153 irreducible k-points) on 4 vCPUs (AMD EPYC).", "Together these used 5.3 vCPU-minutes."]}}